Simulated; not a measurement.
{"formula": "Pb4FeSb6S14", "space_group": "P2_1/c", "property": "the elastic constants, and the bulk, shear and Young's moduli", "method": {"name": "small strains, starting from the crystal as relaxed in LAK", "program": "VASP 6.6.1", "run_in": "LAK", "as_run": ["VASP strained the relaxed crystal, in LAK."], "in_general": "The cell is strained slightly along each independent direction, its atoms are relaxed, and the elastic constants are read from the stresses, in the ground state's own method and magnetic order. The moduli are Hill's means for a dense polycrystal at 0 K. They say how a perfect crystal gives at first, and nothing of when it yields or breaks. Our DFT code, VASP or ABINIT gives the forces and stresses, and our own scripts fit the constants to them. Outside our DFT code they also relax the atoms, and they correct VASP's stress for its cutoff."}, "notes": ["VASP strained the relaxed crystal, in LAK."], "structure": {"cell": {"a": 4.415, "b": 19.776, "c": 15.792, "beta": 93.38}, "sites": [["Pb", "4e", 0.0417, 0.1478, 0.174], ["Pb", "4e", 0.105, 0.2535, 0.4133], ["Fe", "2a", 0, 0, 0], ["Sb", "4e", 0.2596, 0.6602, 0.8842], ["Sb", "4e", 0.3018, 0.5609, 0.1072], ["Sb", "4e", 0.3452, 0.05, 0.813], ["S", "4e", 0.0156, 0.5976, 0.5898], ["S", "4e", 0.0504, 0.0085, 0.2918], ["S", "4e", 0.088, 0.11, 0.4981], ["S", "4e", 0.144, 0.2037, 0.7108], ["S", "4e", 0.3433, 0.7307, 0.461], ["S", "4e", 0.3799, 0.6658, 0.1902], ["S", "4e", 0.4224, 0.5486, 0.4058]], "relaxed_in": "LAK", "starting_structure": "a measured one from the Crystallography Open Database"}, "values": {"bulk_modulus_in_GPa": null, "shear_modulus_in_GPa": null, "Young's_modulus_in_GPa": null}, "notes_on_the_results": {"notes": ["Stiffness: no result. A strained cell's calculation didn't finish."]}, "run_times": {"this_calculation": ["VASP, LAK single point (50 atoms, 20 k-points, spin-polarised, light settings): 2.5 h on 16 vCPUs (Intel Xeon).", "The learned potential PET-OMat, finite-difference Hessian to precondition DFT's relaxation (50 atoms): 29 s on 4 vCPUs (AMD EPYC).", "VASP, LAK relaxation in a fixed cell for the elastic constants, unfinished (50 atoms, 48 k-points, spin-polarised): 5.0 h on 32 vCPUs (AMD EPYC).", "Together these used 200 vCPU-hours."]}}